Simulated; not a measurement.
{"formula": "C6H11N3", "space_group": "C2/c", "property": "point defect", "of": {"defect": "H vacancy", "site": ["H", "8f", 0.2481, 0.4186, 0.2321]}, "method": {"name": "HSE06 supercell at one k-point, with the atoms held where r²SCAN+rVV10 left them after a search in PBEsol, and corrected for its size", "program": "VASP 6.6.1, with our DFT code for the band gap and the permittivities, and pydefect 0.10.1 for the correction"}, "notes": ["The remaining notes are on the crystal's structure and ground state.", "In a crystal of molecules, the gap in r²SCAN+rVV10 was typically 35 to 45% narrower than by G₀W₀ in our tests."], "caution": "Some of these results are doubtful; see the notes after them.", "values": {"host_band_gap_eV": 5.37, "stable_charges": [1, 0, -1], "transition_levels": [{"charges": "+1/0", "above_valence_band_eV": 2.25, "below_conduction_band_eV": 3.12}, {"charges": "0/-1", "above_valence_band_eV": 4.35, "below_conduction_band_eV": 1.02}]}, "structure": {"cell": {"a": 18.629, "b": 7.373, "c": 9.602, "beta": 101.21}, "sites": [["C", "8f", 0.049, 0.2235, 0.0972], ["C", "8f", 0.0766, 0.3555, -0.0039], ["C", "8f", 0.1001, 0.0807, 0.6864], ["C", "8f", 0.1586, 0.1373, 0.0509], ["C", "8f", 0.1558, 0.2173, 0.6544], ["C", "8f", 0.2286, 0.1232, 0.6586], ["H", "8f", 0.0089, 0.1883, 0.4318], ["H", "8f", 0.0447, 0.3409, 0.8872], ["H", "8f", 0.0459, 0.1421, 0.6764], ["H", "8f", 0.0605, 0.2759, 0.207], ["H", "8f", 0.072, 0.4965, 0.0274], ["H", "8f", 0.1162, 0.0299, 0.7958], ["H", "8f", 0.137, 0.2745, 0.5484], ["H", "8f", 0.1619, 0.3268, 0.7321], ["H", "8f", 0.2321, 0.2841, 0.3751], ["H", "8f", 0.2481, 0.4186, 0.2321], ["H", "8f", 0.2653, 0.0922, 0.0396], ["N", "8f", 0.0951, 0.067, 0.0851], ["N", "8f", 0.1529, 0.3031, 0.002], ["N", "8f", 0.2185, 0.0318, 0.0621]], "relaxed_in": "r²SCAN+rVV10", "starting_structure": "a measured one from the Crystallography Open Database"}, "ground_state": {"method": "r²SCAN+rVV10", "program": "our DFT code", "energy_above_hull_meV_per_atom": 141, "magnetic_order": "none"}, "notes_on_the_results": {"notes": ["Charges from +3 to −1 were calculated, in a supercell of 160 atoms whose images lie 10.0 Å apart. There, at one mean-value k-point, away from Γ, VASP relaxed ten defect structures with PBEsol, and then, with r²SCAN+rVV10, the best at each charge that the defect held. A relaxation stops, often at its first step in the second functional, once it is predicted to gain under 4 meV more in the first or 8 meV in the second, and that gain is counted. One that runs out of steps may have up to 50 meV left. The size correction (after Kumagai and Oba) uses a static permittivity of 2.9 to 3.5 by axis. Of two sites it is on the one that is lowest at a charge of +1, by 0.75 eV in PBEsol. Its other charges were started only there, and on another site its levels may differ. Of the eleven sites that H has, only three were calculated.", "VASP then ran HSE06 on three of the defect's structures and on the perfect cell, with the atoms held. Those are the states that were stable in r²SCAN or might become so, and the hybrid hasn't tested any other charge. The valence-band top is the perfect cell's highest level, moved by r²SCAN's step from its k-point to the true top, and the gap of 5.4 eV is HSE06's by our DFT code.", "As the Fermi level rises through the gap, the defect's charge goes from +1 to 0, then −1. (+1/0) lies 2.25 eV above the valence-band top and 3.12 eV below the conduction-band bottom. (0/−1) lies 4.35 eV above the valence-band top and 1.02 eV below the conduction-band bottom.", "Counting from the valence-band top, the study from r²SCAN+rVV10's energies, in the same gap, has (+1/0) at 2.08 eV; (0/−1) at 4.23 eV.", "At a charge of +1, its nearest C (at first 1.10 Å away) moves about 0.15 Å outwards, and one H and one N have formed a bond of 1.03 Å. At a charge of 0, with one unpaired electron and 63% of the atoms' spin on one C, its nearest C (at first 1.10 Å away) moves about 0.2 Å outwards. At a charge of −1, its nearest C (at first 1.10 Å away) moves by under 0.05 Å on average.", "It didn't settle on every site, so a lower one may have been missed.", "HSE06 often makes so wide a gap too narrow, by a few tenths of an eV or, in the widest, by over 2 eV, so levels may lie further from one edge or both than is given, and one just inside the true gap may be missed.", "The remaining notes are on the crystal's structure and ground state.", "Its volume ends 6% smaller than in the measured structure from which it began. The calculation leaves out thermal and zero-point expansion."], "on_the_method": {"known_error": "This sort of defect wasn't checked systematically, but donors' levels deeper than 0.1 eV were 0.3 eV from measured ones on average, and anion vacancies' 0.5 eV."}}, "run_times": {"this_property": ["Our DFT code, r²SCAN single point, 2 runs (80 atoms): 8 s (15 k-points) and 40 s (72 k-points) on 16 vCPUs (Intel Xeon).", "Our DFT code, r²SCAN single point with band energies, 3 runs (80 atoms): from 11 s (15 k-points, bands at 16 k-points) to 25 s (15 k-points, bands at 51 k-points) on 16 vCPUs, summing to 54 s.", "Our DFT code, HSE06 single point with band energies (80 atoms, 9 k-points, bands at 2 k-points): 4.7 min on 16 vCPUs (Intel Xeon).", "Our DFT code, r²SCAN DFPT Γ-point phonons, permittivity and Born charges with their ground state (80 atoms, 15 k-points, further k-points of its own for the field's response): 3.6 min on 16 vCPUs (Intel Xeon).", "pydefect, finite-size charge corrections, 10 runs: 2 to 3 s each on 4 vCPUs (Intel Xeon), summing to 22 s.", "Its runs, timed or not, include those on the perfect crystal, and the semilocal search for the defect's structures."]}}